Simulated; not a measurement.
{"formula": "SiSe2", "space_group": "I-42d", "property": "point defect", "of": {"defect": "Ni on Si's site"}, "method": {"name": "HSE06 supercell at one k-point, with the atoms held where r²SCAN+rVV10 left them after a search in PBEsol, and corrected for its size", "program": "VASP 6.6.1, with our DFT code for the band gap and the permittivities, and pydefect 0.10.1 for the correction", "known_error": "Twelve levels of V to Ni in five semiconductors, none an oxide or halide, lay 0.2 eV too near the valence band on average and up to 0.75."}, "notes": ["Charges from +4 to −4 were calculated, in a supercell of 48 atoms whose images lie 11.6 Å apart. There, at one mean-value k-point, away from Γ, VASP relaxed 44 defect structures with PBEsol, and then, with r²SCAN+rVV10, the best at each charge that the defect held. A relaxation stops, often at its first step in the second functional, once it is predicted to gain under 4 meV more in the first or 8 meV in the second, and that gain is counted. One that runs out of steps may have up to 50 meV left. The size correction (after Kumagai and Oba) uses a static permittivity of 7.8 to 8.6 by axis.", "Where Ni has a partly filled d or f shell, its levels are less sure, since its structures and spins come from semilocal functionals, and a hybrid too can misplace such a shell.", "Only the nearest neighbours are listed, so longer bonds may be left out.", "The remaining notes are on the crystal's structure and ground state.", "The gap in r²SCAN+rVV10 is typically 20 to 30% too narrow, by our tests."], "caution": "Some of these results are doubtful; see the notes after them.", "structure": {"cell": {"a": 5.784, "c": 9.17}, "sites": [["Si", "4a", 0, 0, 0], ["Se", "8d", 0.2334, 0.25, 0.125]], "relaxed_in": "r²SCAN+rVV10", "starting_structure": "a calculated one from the Alexandria database"}, "values": {"host_band_gap_eV": 3.27, "stable_charges": [1, 0, -1, -2], "transition_levels": [{"charges": "+1/0", "above_valence_band_eV": 0.02, "below_conduction_band_eV": 3.25}, {"charges": "0/-1", "above_valence_band_eV": 0.75, "below_conduction_band_eV": 2.52}, {"charges": "-1/-2", "above_valence_band_eV": 1.61, "below_conduction_band_eV": 1.67}]}, "ground_state": {"method": "r²SCAN+rVV10", "program": "our DFT code", "energy_above_hull_meV_per_atom": 0, "magnetic_order": "none"}, "notes_on_the_results": {"notes": ["VASP then ran HSE06 on seven of the defect's structures and on the perfect cell, with the atoms held. Those are the states that were stable in r²SCAN or might become so, with any other spin that lay lowest in PBEsol but that neither of the two could hold, and the hybrid hasn't tested any other charge. The valence-band top is the perfect cell's highest level, moved by r²SCAN's step from its k-point to the true top, and the gap of 3.3 eV is HSE06's by our DFT code.", "As the Fermi level rises through the gap, the defect's charge goes from +1 to 0, then −1, then −2. (+1/0) lies 0.02 eV above the valence-band top and 3.25 eV below the conduction-band bottom. (0/−1) lies 0.75 eV above the valence-band top and 2.52 eV below the conduction-band bottom. (−1/−2) lies 1.61 eV above the valence-band top and 1.67 eV below the conduction-band bottom.", "Counting from the valence-band top, the study from r²SCAN+rVV10's energies, in the same gap, has (+1/0) at 0.28 eV; (0/−1) at 1.04 eV; (−1/−2) at 1.95 eV.", "At a charge of −2, with two unpaired electrons and 84% of the atoms' spin on one Ni, it has 4 Se at 2.36 Å, where Si had 4 Se at 2.29 Å. At a charge of −1, with three unpaired electrons and 63% of the atoms' spin on one Ni, it has 4 Se at 2.31 Å, where Si had 4 Se at 2.29 Å. At a charge of 0, with two unpaired electrons and 66% of the atoms' spin on one Ni, it has 4 Se at 2.28 Å, where Si had 4 Se at 2.29 Å. At a charge of +1, with one unpaired electron and 65% of the atoms' spin on one Ni, it has 4 Se at 2.26 Å, where Si had 4 Se at 2.29 Å.", "In HSE06 some of the charge is in a band at a charge of +4, so that state is left out.", "In r²SCAN another spin lay about as low at a charge of +1 and −1. The hybrid may not have been run with that spin, so such a charge may be more stable than it seems here.", "The level (+1/0) lies so near the valence-band top that the charge +1 may not be stable. HSE06 often makes so wide a gap too narrow, by a few tenths of an eV or, in the widest, by over 2 eV, so levels may lie further from one edge or both than is given, and one just inside the true gap may be missed.", "Another form of this crystal is 4 meV per atom lower, so this one may be unstable to a distortion that this supercell can't hold."]}, "run_times": {"this_property": ["Our DFT code, r²SCAN single point, 2 runs (6 atoms): 6 s (75 k-points) and 8 s (245 k-points) on 4 vCPUs (AMD EPYC).", "Our DFT code, r²SCAN single point with band energies, 3 runs (6 atoms, 75 k-points): from 7 s (bands at 17 k-points) to 12 s (bands at 60 k-points) on 4 vCPUs (AMD EPYC), summing to 27 s.", "Our DFT code, HSE06 single point with band energies (6 atoms, 75 k-points, bands at 4 k-points): 46 s on 16 vCPUs (Intel Xeon).", "Our DFT code, r²SCAN single point with band energies (6 atoms, 5×5×5 k-mesh, bands at 4 k-points): 12 s on 4 vCPUs (Intel Xeon).", "Our DFT code, r²SCAN DFPT Γ-point phonons, permittivity and Born charges with their ground state (6 atoms, 5×5×5 k-mesh, further k-points of its own for the field's response): 9 s on 16 vCPUs (AMD EPYC).", "pydefect, finite-size charge corrections, 60 runs: 1 to 3 s each on 4 vCPUs, summing to 2.2 min.", "Its runs, timed or not, include those on the perfect crystal, and the semilocal search for the defect's structures."]}}